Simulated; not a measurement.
{"formula": "Ru2GeSi", "space_group": "P4/mmm", "property": "optical response and colour of a metal", "method": {"name": "r²SCAN", "program": "dft", "known_error": "In our tests on 21 metals, its reflectance near 633 nm missed the measured one by 4 percentage points in the median, but by 19 to 28 in copper, TiN and AuAl₂, and in an earlier test by 38 in VN."}, "notes": ["The spectrum is that of independent particles, without local fields or spin–orbit coupling. The free electrons' damping isn't calculated, but taken as 0.1 eV. The transitions between bands are smeared by 0.1 eV, and their lifetimes, which would smooth peaks and dips, are left out.", "A reflectance is a flat surface's at normal incidence, and the colour is that of its mirror reflection in daylight. They and ε are means over polarisations. The film is free-standing and has that mean ε, and the sunlight is AM1.5G. The sphere is far smaller than the wavelength, and a value for a range is a mean over photon energy. The dip is the lowest clear local minimum from 390 to 750 nm, and its place is only rough.", "The lowest plasmon is taken as the first energy at which ε₁ rises through zero with an ε₂ under 2, or under 5 if that zero is sharp. The strongest peak of energy loss can lie far higher. Over 8 eV ε₁ often grazes zero, so the plasmon can be many eV wide, and another zero could have counted. Its energy hasn't been tested against measurement."], "values": {"unscreened_plasma_energy_of_free_electrons_eV": 6.23, "polarisation_of_plasmon_and_onset": "none, as they are those of the mean ε", "lowest_plasmon_eV": 23.34, "interband_onset_eV": null, "reflectance_percent": {"450 nm": 48, "550 nm": 42, "633 nm": 41, "650 nm": 41}, "permittivity_at_633_nm": {"ε1": 6.4, "ε2": 13}, "dip_in_reflectance": {"wavelength_nm": 680, "reflectance_percent": 41}, "interband_ε2": {"0.5 eV": 21, "0.75 eV": 11, "1 eV": 8.3, "1.25 eV": 7.8, "1.5 eV": 9.4, "2 eV": 13, "3 eV": 22, "5 eV": 6.1}, "colour_CIELAB": {"L*": 71, "a*": 2, "b*": -6, "C*": 7}, "sunlight_absorbed_by_an_opaque_piece_percent": 45, "daylight_through_a_10_nm_film_percent": 31, "width_of_hyperbolic_range_eV": 0.0, "absorption_of_a_small_sphere_in_water_um2_per_um3": {"400 to 700 nm": 11, "700 to 1350 nm": 9.3}, "mean_interband_ε2_from_800_to_2500_nm": 10}, "structure": {"cell": {"a": 4.191, "c": 2.962}, "sites": [["Ru", "2e", 0, 0.5, 0.5], ["Ge", "1a", 0, 0, 0], ["Si", "1c", 0.5, 0.5, 0]], "relaxed_in": "r²SCAN", "starting_structure": "a calculated one from the Alexandria database"}, "ground_state": {"method": "r²SCAN", "program": "dft", "energy_above_hull_meV_per_atom": 61, "magnetic_order": "none"}, "notes_on_the_results": {"notes": ["The free electrons' plasma energy is 6.23 eV (6.2 across c and 6.3 along c). The mean ε₁ first rises through zero at 1.48 eV, but with an ε₂ of 10 that is too damped to count as a plasmon. The lowest zero that is sharp, or has little loss, is the plasmon at 23.34 eV.", "Up to 8 eV, the mean ε₂ of the transitions between bands has local peaks of 22 at 2.9 eV and 8.1 at 5.3 eV. It is already over 1 at 0.3 eV, the lowest energy that is looked at, so no onset is given. A clear window, in which it stays under 1 just above the plasmon, is looked for only where the plasmon lies under 5 eV.", "Between 0.5 and 5 eV, a small sphere of it in water absorbs with its most prominent peak at 4.71 eV, where its cross-section for each volume is 66 μm² per μm³ and ε is −0.96 + 6.5i. The sphere's plasmon needs ε₁ near −3.5 and a small ε₂."]}, "run_times": {"this_property": ["r²SCAN single point with independent-particle optics (4 atoms, 1,152 k-points, 576-point k-mesh for the optics, 54 bands, k·p interpolation between the k-points): 35 s on 4 vCPUs (Intel Xeon)."]}}